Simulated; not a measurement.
{"formula": "Ba5SrIn3", "space_group": "P6_3/mcm", "property": "orbital make-up of the electronic states", "method": {"name": "r²SCAN, with Löwdin's projections of the states", "program": "our DFT code", "known_error": "In our tests on 61 crystals, our DFT code and VASP agreed within 0.05 eV on a centre and 1 point on a share nine times in ten, but another choice of orbitals often changes a share by 10 to 60% of itself, and typically moves a centre by 0.1 eV, or by 0.3 for an early metal's d and 0.7 for a metal's p."}, "notes": ["Our DFT code projects the states on free atoms' orbitals, made orthogonal by Löwdin's method, and our own script averages over energy, so counts and shares are approximate.", "A shell's centre is the mean energy of the middle 80% of its filled states, over all its element's atoms, and its marks are the means around their 10% and 90% points. Its count includes its share of the bonds, so a formally empty shell has one too.", "Energies are from the Fermi level, and states are counted down to −17 eV. A shell may have gaps between its marks, so its centre is a mean and needn't be a level. Weight in a distant band can pull a mark far out, and the centre too.", "Densities of states are of both spins, and are converged to about 5%, except beside narrow peaks and in dips. Those at the Fermi level are averaged over about 0.1 eV, so beside a steep edge they take in its tail.", "The rest of the states lies in shells that aren't named, such as most elements' outer s, or in no orbital, as between the atoms. Most metals' empty p shells aren't projected on, so their neighbours' counts and shares take in part of that weight.", "The empty d shells of Ba and Sr are projected on for the shares, and not for the counts.", "The d shells of Ba and Sr are wide enough to take in part of the neighbours' states, so their weight at the Fermi level can be too high.", "These states are calculated without spin–orbit coupling, which would split Ba 5p and In 5p."], "values": {"filled_shells": {"Ba 5p": {"electrons_per_atom": 6.0, "centre_eV": -14.12, "lower_mark_eV": -14.6, "upper_mark_eV": -13.8}, "In 5s": {"electrons_per_atom": 1.7, "centre_eV": -4.71, "lower_mark_eV": -5.0, "upper_mark_eV": -4.2}, "In 5p": {"electrons_per_atom": 3.4, "centre_eV": -0.61, "lower_mark_eV": -2.3, "upper_mark_eV": -0.1}}, "states_at_the_fermi_level_per_eV_per_atom": 1.12, "mean_states_per_eV_per_atom_in_ranges_from_the_fermi_level": {"−1.5 to 0 eV": 1.04, "−0.3 to 0 eV": 1.76, "0 to 0.3 eV": 0.8, "0 to 1.5 eV": 0.75}, "shares_at_the_fermi_level_percent": {"In 5p": 47, "Ba 5d": 40, "Sr 4d": 6, "the rest": 7}, "states_at_the_fermi_level_per_eV_per_atom_of_its_element": {"Ba 5d": 0.81, "Sr 4d": 0.56, "In 5s": 0.015, "In 5p": 1.58}}, "structure": {"cell": {"a": 10.371, "c": 8.199}, "sites": [["Ba", "4d", "1/3", "2/3", 0], ["Ba", "6g", 0.3317, 0, 0.25], ["Sr", "2b", 0, 0, 0], ["In", "6g", 0.6697, 0, 0.25]], "relaxed_in": "r²SCAN", "starting_structure": "a calculated one from the Alexandria database"}, "ground_state": {"method": "r²SCAN", "program": "our DFT code", "energy_above_hull_meV_per_atom": 39, "magnetic_order": "none"}, "notes_on_the_results": {"notes": ["Within 1.5 eV of the Fermi level the density of states, per eV and atom and averaged over about 0.1 eV, is highest (2.09) at −0.25 eV. It stays above half of that from −0.47 to +0.03 eV. Within 1.5 eV of the Fermi level it is lowest (0.15) at +0.60 eV."]}, "run_times": {"this_property": ["Our DFT code, r²SCAN single point with density of states, 2 runs (18 atoms, 80 k-points, 8×8×8 k-mesh for the density of states): 49 to 68 s each on 16 vCPUs.", "Of these, the runs added for the analysis of the shells (methods run: r²SCAN) used 18 vCPU-minutes.", "Of these, the runs added for the analysis of the Fermi level (methods run: r²SCAN) used 13 vCPU-minutes.", "A calculation may also rest on runs that weren't added for it."]}}